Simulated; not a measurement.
{"formula": "SrCuAl3", "space_group": "I4mm", "property": "plasma frequency and Fermi velocity", "method": {"name": "r²SCAN", "program": "The DFT code and BoltzTraP2 26.3.1", "known_error": "In our tests on 28 metals, its plasma frequencies missed the measured ones by 13% in the median and were mostly too high, most of all in the magnets Fe and FeSn, at 1.7 and 2.6 times the measured."}, "notes": ["BoltzTraP2 interpolated the bands from 180 irreducible k-points. The sums over the Fermi surface are at 300 K, without spin–orbit coupling. The plasma frequency is Drude's, unscreened. All electrons are taken to have one mean free path λ, which isn't calculated. Correlations that make electrons heavier are left out."], "structure": {"cell": {"a": 4.273, "c": 11.083}, "sites": [["Sr", "2a", 0, 0, 0], ["Cu", "2a", 0, 0, 0.3799], ["Al", "2a", 0, 0, 0.6074], ["Al", "4b", 0, 0.5, 0.2588]], "relaxed_in": "r²SCAN", "starting_structure": "a calculated one from the Alexandria database"}, "values": {"plasma_frequency_eV": 5.61, "rms_fermi_velocity_1e5_m_per_s": 8.37, "resistivity_times_mean_free_path_1e-16_ohm_m2": 13.3, "lowest_plasma_frequency_eV": 5.52, "highest_plasma_frequency_eV": 5.66, "resistivity_times_mean_free_path_along_best_axis_1e-16_ohm_m2": 12.7, "resistivity_times_mean_free_path_along_worst_axis_1e-16_ohm_m2": 14.5}, "ground_state": {"method": "r²SCAN", "program": "dft", "energy_above_hull_meV_per_atom": 22, "magnetic_order": "none"}, "notes_on_the_results": {"notes": ["The plasma frequency is 5.66 eV in the ab plane and 5.52 along c, with a root mean square of 5.61.", "The resistivity times λ is 12.7 × 10⁻¹⁶ Ω m² in the ab plane and 14.5 along c, with a harmonic mean of 13.3."]}, "run_times": {"this_property": ["r²SCAN single point with band energies, 3 runs (5 atoms, 512 k-points): from 9 s (bands at 89 k-points) to 19 s (bands at 180 k-points) on 4 vCPUs, summing to 45 s.", "BoltzTraP2, band interpolation and Boltzmann transport, 2 runs (5 atoms, 3 bands): 10 s (180 irreducible k-points) and 12 s (89 irreducible k-points) on 4 vCPUs (AMD EPYC).", "Together these used 4.5 vCPU-minutes."]}}